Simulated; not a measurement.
{"formula": "AgAlTe2", "space_group": "I-42d", "property": "relaxed structure and ground state", "method": {"name": "PBE", "program": "dft", "in_general": "The crystal is relaxed with density functional theory in a plane-wave PAW code, using PBE, a GGA functional, with spin. DFT starts from a learned potential's guess (PET-MAD or PET-OMat) where that lies near the starting structure, and from the starting structure too where the guess goes far. A few collinear magnetic orders are tried wherever a moment survives, and the relaxation keeps the starting symmetry unless such an order lowers it. All this is at 0 K, for perfectly ordered crystals, without zero-point energy, spin–orbit coupling, a Hubbard U or long-range dispersion forces.", "caveats": ["Spin–orbit coupling, which is left out, may narrow this gap. In our tests on 257 tellurides, pooled over methods from PBE and r²SCAN to hybrids and G₀W₀, it took 0.2 eV off the gap in the median, and up to 0.6."]}, "structure": {"cell": {"a": 6.41, "c": 12.233}, "sites": [["Ag", "4a", 0, 0, 0], ["Al", "4b", 0, 0, 0.5], ["Te", "8d", 0.2705, 0.25, 0.125]], "relaxed_in": "PBE", "starting_structure": "a measured one from the Crystallography Open Database", "before_relaxation": {"space_group": "I-42d", "cell": {"a": 6.296, "c": 11.83}, "sites": [["Ag", "4a", 0, 0, 0], ["Al", "4b", 0, 0, 0.5], ["Te", "8d", 0.26, 0.25, 0.125]]}}, "values": {"volume_Å3_per_atom": 31.41, "density_g_per_cm3": 5.15, "formation_energy_eV_per_atom": -0.359, "band_gap_eV": 1.05, "least_direct_gap_eV": 1.05, "magnetic_order": "none"}, "measured": ["Measured at an unlisted temperature: a = 6.296 Å and c = 11.830 Å (Hahn et al., Zeitschrift für anorganische und allgemeine Chemie, 1953; COD 1509169). The relaxed volume is 7.2% larger. In the measured cell, the relaxed fractional coordinates put every atom within 0.07 Å of its measured place."], "notes_on_the_results": {"notes": ["Relaxed AgAlTe₂: space group I-42d, 8 atoms in the primitive cell, 31.41 Å³ per atom, 5.15 g/cm³", "Neighbours: Ag has 4 Te at 2.81 Å [AgTe₄ tetrahedron, angles 107 to 114°]. Al has 4 Te at 2.66 Å [AlTe₄ tetrahedron]. Te has 2 Al at 2.66 Å and 2 Ag at 2.81 Å.", "Formation energy: −0.359 eV per atom, from fcc Ag (space group Fm-3m), fcc Al (space group Fm-3m) and trigonal Te (space group P3_121).", "Magnetism: no moments survive from a start with parallel spins.", "Band gap (PBE): 1.05 eV, direct, at Γ. Spin–orbit coupling, which is left out, may narrow this gap. In our tests on 257 tellurides, pooled over methods from PBE and r²SCAN to hybrids and G₀W₀, it took 0.2 eV off the gap in the median, and up to 0.6."]}, "run_times": {"this_calculation": ["PBE single point, 2 runs (8 atoms): 7 s (36 k-points, spin-polarised) and 7 s (147 k-points) on 4 vCPUs (AMD EPYC).", "PBE relaxation (8 atoms, 36 k-points, 5 steps): 7 s on 4 vCPUs (Intel Xeon).", "PBE single point with band energies, 2 runs (8 atoms, 36 k-points): 5 s (bands at 3 k-points) and 8 s (bands at 39 k-points) on 4 vCPUs (AMD EPYC).", "Together these used 2.3 vCPU-minutes."]}}